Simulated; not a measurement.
{"material": "amorphous SiO₂/largely crystalline HfO₂ with an oxide layer of 75% Nd and 25% Sm", "family": "dipole layers between amorphous silica and largely crystalline hafnia", "design": {"dopant": "Sm", "codopant": "Nd", "share": 75}, "added_cations_1e14_per_cm2": {"Nd": 5.44, "Sm": 1.81}, "method": "Learned potentials made this structure. NEP89 quenched the two films, and PET-MAD relaxed them, and then, with every mass set to 25 u, melted the middle of the stack at 5000 K, held it at 3200 K for 4.5 ps, cooled it to 1400 K in 9 ps and then to 100 K, and relaxed it. r²SCAN in our DFT code at 500 eV (PAW, Γ point, dipole correction) then relaxed it for up to 12 steps, towards 0.12 eV/Å. Atoms tagged 0 stayed where the potentials put them, and those tagged 2 moved as one body. The undoped stacks' and crystalline oxides' values were calculated beforehand in our DFT code, with the same PAW files. A threshold shift is the vacuum step of a blank, which is the same stack with a layer of HfO₂, less this stack's. The learned potential is poor for open 4f shells, so it melted La in place of Nd, and only the DFT relaxation tells the two apart. There Nd is trivalent, with its 4f electrons held in the core, so their levels are left out of the gap. The learned potential is poor for open 4f shells, so it melted Y in place of Sm, and only the DFT relaxation tells the two apart. There Sm is trivalent, with its 4f electrons held in the core, so their levels are left out of the gap.", "check_against_measurements": "This method missed its check: for six elements, differences between mean shifts were 0.32 V off, where 0.25 was allowed and predicting no change gives 0.44. That supports a large change's direction, and not its size. The other quantities are unchecked. No measured shift was compared for Nd. No measured shift was compared for Sm.", "limits": "There is no silicon channel, gate metal or fixed charge, and the layer was put at the interface by hand. The potentials have no explicit long-range electrostatics. PET-MAD's energies favour large dipoles more than r²SCAN's do, so it probably exaggerates differences between layers. The slab's free faces can set its gap. The melt's height is fixed by an assumed volume for each oxide, which the added thickness mostly repeats.", "note": "This is one small glass. Its step scatters from glass to glass by 0.6 to 1.2 V, depending on the layer, so only the mean of many is a prediction. A state's shares are as our DFT code divides it among the atoms, and another division would give other shares.", "caution": "Some of these results are doubtful; see the notes after them.", "zero_of_the_shifts": "The blank only adds HfO₂ to HfO₂, which should shift nothing, yet its vacuum step lies 0.26 ± 0.05 V from that of the stack with no layer, for an unknown cause. So the zero of these shifts is unsure by about that much, and those from the blank were mostly more negative than the measured ones.", "threshold_shift_of_all_cells_V": {"mean": -0.48, "standard_error": 0.07, "cells": 128, "mean_from_the_stack_with_no_layer": -0.215}, "r2SCAN": {"vacuum_step_hafnia_less_silica_eV": -1.719, "slab_gap_eV": 4.241, "highest_filled_state_shares": {"Si": 0.04, "O": 0.96, "Hf": 0.0, "Nd": 0.0, "Sm": 0.0}, "lowest_empty_state_shares": {"Si": 0.0, "O": 0.44, "Hf": 0.43, "Nd": 0.13, "Sm": 0.0}, "threshold_shift_V": -0.423, "largest_force_left_eV_per_angstrom": 0.105, "dopants": {"Nd": {"effective_coordination_number": 5.37, "oxygen_bond_angstrom": 2.393, "share_of_its_oxygens_on_Si": 0.47, "share_of_its_oxygens_on_Hf": 0.67}, "Sm": {"effective_coordination_number": 5.88, "oxygen_bond_angstrom": 2.34, "share_of_its_oxygens_on_Si": 0.62, "share_of_its_oxygens_on_Hf": 0.54}}, "Si_O_Si_bridges": 40, "oxygens_on_one_Si": 17, "O_O_bonds": 0}, "structure_from_the_learned_potentials": {"cell_angstrom": [10.5, 10.5, 29.0], "elements": "Si Si O O O Si O Si Si O O Si O O Si O O O O O O Si O O Si Si Si Si O O O Si O O O O Si O Si O O O O O Si O O O Si O O Si O Si O O Si O O O Si O Si O O O O O Si O Si O Hf O Hf O O O O O O O O O Hf Hf Hf Hf O O O O O O O Hf Hf Hf O O O O O Hf Hf O O O O Hf O Hf O O O Hf O Hf Hf O Hf O O Hf O O O O Hf Hf Hf O Hf O O O O O Hf O Hf O O O O Nd O O Nd O O Sm Nd O O Nd Sm O O O O Nd Nd O", "tags": "11010011101110000100101101000010011000100000001101111100010111110011101111111111112121212122211211222122222122221212212212121221212111212111122211111111111111111111", "positions_angstrom": [[8.841, 5.633, 12.22], [5.736, 7.548, 9.441], [6.332, 1.3, 5.102], [3.123, 4.6, 10.538], [5.314, 8.679, 8.309], [4.929, 1.329, 5.955], [3.92, 2.118, 11.127], [7.324, 3.65, 10.29], [9.4, 9.682, 9.953], [9.841, 3.925, 6.829], [5.713, 3.882, 10.382], [3.251, 0.708, 10.744], [2.088, 0.982, 9.665], [1.359, 10.039, 5.348], [8.41, 9.022, 7.296], [3.289, 8.158, 5.528], [5.456, 6.79, 6.325], [7.804, 4.64, 11.47], [3.045, 9.826, 7.541], [9.927, 9.384, 6.867], [4.457, 6.679, 9.95], [8.284, 3.799, 7.29], [10.092, 0.522, 9.419], [9.685, 4.774, 13.292], [10.483, 0.13, 5.993], [0.678, 7.077, 10.792], [7.74, 1.018, 5.876], [6.879, 6.454, 7.019], [4.402, 2.863, 6.035], [0.426, 1.409, 6.863], [8.671, 10.212, 11.355], [3.821, 6.833, 6.308], [3.861, 0.31, 5.265], [4.242, 3.962, 12.801], [8.635, 1.772, 13.187], [8.003, 7.577, 6.691], [0.567, 2.962, 7.255], [3.082, 6.84, 7.786], [0.654, 1.674, 9.846], [7.867, 2.301, 6.862], [8.279, 9.181, 8.888], [9.19, 0.723, 5.122], [6.716, 6.516, 8.638], [3.444, 5.372, 5.681], [4.472, 10.071, 8.314], [1.948, 3.514, 6.68], [7.595, 2.1, 10.725], [4.334, 10.364, 9.9], [2.856, 9.693, 5.911], [4.271, 1.514, 14.236], [8.088, 0.737, 15.882], [3.262, 5.833, 9.141], [7.933, 6.834, 12.858], [8.248, 9.709, 15.378], [8.104, 3.951, 8.882], [0.556, 2.949, 8.873], [3.469, 4.04, 6.631], [1.822, 9.002, 14.047], [7.447, 10.14, 6.658], [6.531, 8.153, 10.712], [4.302, 3.662, 11.123], [1.352, 7.057, 12.297], [4.425, 3.085, 14.316], [9.909, 6.064, 11.034], [3.98, 4.497, 8.136], [5.157, 0.792, 7.489], [1.717, 6.441, 9.762], [0.484, 2.127, 11.392], [1.827, 7.398, 13.847], [7.414, 4.981, 6.594], [7.794, 1.11, 11.995], [10.492, 8.546, 10.43], [7.726, 2.92, 19.324], [8.002, 5.202, 15.895], [6.5, 5.182, 17.331], [3.913, 9.318, 16.063], [5.302, 6.378, 16.041], [4.684, 5.356, 18.411], [2.165, 2.861, 20.233], [9.383, 7.968, 20.216], [2.477, 8.118, 20.288], [9.571, 3.321, 20.175], [2.44, 9.577, 23.89], [7.346, 5.038, 19.286], [2.437, 2.893, 22.364], [2.423, 9.491, 17.516], [5.937, 8.142, 22.37], [7.699, 6.916, 19.75], [4.188, 6.739, 21.884], [6.04, 9.93, 18.081], [9.439, 9.573, 23.895], [7.687, 9.261, 22.077], [2.437, 1.517, 23.837], [10.092, 5.833, 18.728], [0.547, 9.984, 18.742], [4.19, 0.228, 23.462], [1.48, 2.512, 16.052], [9.731, 0.65, 17.415], [2.438, 6.767, 23.84], [0.688, 9.26, 22.074], [0.691, 6.74, 21.883], [3.084, 0.222, 19.05], [0.688, 4.011, 22.072], [5.938, 2.894, 22.364], [7.689, 0.226, 23.463], [2.436, 4.326, 23.891], [7.686, 6.741, 21.884], [6.021, 2.504, 20.216], [4.187, 1.49, 21.88], [7.688, 5.477, 23.463], [0.69, 1.489, 21.879], [9.438, 2.893, 22.364], [7.101, 3.233, 17.422], [5.939, 4.322, 23.894], [5.894, 7.757, 20.229], [4.188, 5.477, 23.465], [7.689, 1.489, 21.88], [7.159, 8.789, 12.469], [0.689, 5.476, 23.462], [9.438, 6.764, 23.837], [0.734, 7.346, 19.53], [4.188, 4.011, 22.076], [2.103, 5.699, 19.538], [9.438, 8.143, 22.368], [1.306, 7.746, 17.583], [4.191, 9.263, 22.073], [9.438, 1.513, 23.833], [0.645, 2.043, 18.387], [2.439, 8.143, 22.367], [3.98, 6.678, 19.734], [0.689, 0.228, 23.46], [1.191, 2.4, 14.062], [1.406, 0.978, 19.858], [9.989, 2.355, 16.168], [5.937, 9.571, 23.898], [0.912, 6.586, 14.931], [9.439, 4.324, 23.892], [3.244, 3.704, 15.302], [5.608, 8.454, 16.946], [8.442, 1.126, 18.761], [0.794, 4.068, 19.196], [5.939, 1.511, 23.832], [7.689, 4.011, 22.074], [5.935, 6.762, 23.839], [6.919, 8.797, 15.448], [1.215, 4.09, 12.499], [7.221, 7.164, 17.792], [1.406, 4.214, 17.232], [2.943, 5.921, 16.556], [3.912, 7.906, 18.133], [9.395, 9.224, 16.475], [3.978, 9.922, 13.874], [5.34, 0.286, 19.912], [6.512, 0.259, 12.481], [5.885, 3.677, 14.736], [0.372, 0.393, 13.204], [8.031, 2.931, 15.231], [5.433, 8.349, 13.265], [1.606, 0.513, 16.384], [2.702, 0.015, 12.084], [8.8, 9.463, 13.861], [9.62, 6.752, 16.381], [5.557, 6.075, 13.774], [3.276, 6.69, 14.105]]}, "structure_after_r2SCAN": {"cell_angstrom": [10.5, 10.5, 29.0], "elements": "Si Si O O O Si O Si Si O O Si O O Si O O O O O O Si O O Si Si Si Si O O O Si O O O O Si O Si O O O O O Si O O O Si O O Si O Si O O Si O O O Si O Si O O O O O Si O Si O Hf O Hf O O O O O O O O O Hf Hf Hf Hf O O O O O O O Hf Hf Hf O O O O O Hf Hf O O O O Hf O Hf O O O Hf O Hf Hf O Hf O O Hf O O O O Hf Hf Hf O Hf O O O O O Hf O Hf O O O O Nd O O Nd O O Sm Nd O O Nd Sm O O O O Nd Nd O", "tags": "11010011101110000100101101000010011000100000001101111100010111110011101111111111112121212122211211222122222122221212212212121221212111212111122211111111111111111111", "positions_angstrom": [[8.89, 5.531, 12.152], [5.761, 7.555, 9.459], [6.332, 1.3, 5.102], [3.143, 4.569, 10.515], [5.314, 8.679, 8.309], [4.929, 1.329, 5.955], [3.97, 2.099, 11.128], [7.313, 3.612, 10.249], [9.461, 9.631, 9.891], [9.841, 3.925, 6.829], [5.713, 3.841, 10.247], [3.247, 0.761, 10.623], [2.197, 1.089, 9.465], [1.359, 10.039, 5.348], [8.41, 9.022, 7.296], [3.289, 8.158, 5.528], [5.456, 6.79, 6.325], [7.732, 4.642, 11.432], [3.045, 9.826, 7.541], [9.927, 9.384, 6.867], [4.459, 6.676, 9.951], [8.284, 3.799, 7.29], [10.206, 0.462, 9.412], [9.681, 4.56, 13.162], [10.483, 0.13, 5.993], [0.714, 7.004, 10.662], [7.74, 1.018, 5.876], [6.879, 6.454, 7.019], [4.402, 2.863, 6.035], [0.426, 1.409, 6.863], [8.682, 10.142, 11.236], [3.821, 6.833, 6.308], [3.861, 0.31, 5.265], [4.411, 4.002, 12.692], [8.924, 1.692, 12.943], [8.003, 7.577, 6.691], [0.567, 2.962, 7.255], [3.082, 6.84, 7.786], [0.729, 1.658, 9.796], [7.867, 2.301, 6.862], [8.279, 9.181, 8.888], [9.19, 0.723, 5.122], [6.716, 6.516, 8.638], [3.444, 5.372, 5.681], [4.472, 10.071, 8.314], [1.948, 3.514, 6.68], [7.589, 2.067, 10.676], [4.365, 10.36, 9.901], [2.856, 9.693, 5.911], [4.606, 1.648, 14.13], [8.66, 0.728, 15.512], [3.28, 5.812, 9.107], [8.071, 6.773, 12.804], [8.717, 9.682, 15.075], [8.104, 3.951, 8.882], [0.556, 2.949, 8.873], [3.469, 4.04, 6.631], [2.056, 8.959, 13.912], [7.447, 10.14, 6.658], [6.604, 8.097, 10.727], [4.346, 3.641, 11.056], [1.518, 7.07, 12.076], [4.726, 3.208, 14.211], [10.001, 5.944, 11.012], [3.98, 4.497, 8.136], [5.157, 0.792, 7.489], [1.688, 6.286, 9.631], [0.66, 2.106, 11.338], [2.03, 7.378, 13.615], [7.414, 4.981, 6.594], [7.931, 1.04, 11.885], [10.5, 8.434, 10.284], [8.114, 3.023, 18.87], [8.439, 5.271, 15.638], [6.832, 5.236, 16.866], [4.304, 9.498, 15.68], [5.642, 6.467, 15.608], [5.018, 5.433, 17.983], [2.617, 2.985, 19.774], [9.776, 8.156, 19.76], [2.919, 8.276, 19.812], [9.98, 3.442, 19.715], [2.871, 9.698, 23.402], [7.721, 5.121, 18.827], [2.869, 3.014, 21.877], [2.797, 9.567, 17.034], [6.368, 8.263, 21.882], [8.15, 6.997, 19.251], [4.619, 6.86, 21.396], [6.487, 9.97, 17.588], [9.87, 9.695, 23.407], [8.119, 9.382, 21.59], [2.868, 1.638, 23.349], [10.397, 6.024, 18.425], [1.019, 10.034, 18.389], [4.621, 0.349, 22.974], [1.823, 2.642, 15.832], [10.133, 0.694, 17.068], [2.869, 6.889, 23.352], [1.119, 9.382, 21.586], [1.122, 6.861, 21.395], [3.561, 0.349, 18.512], [1.119, 4.132, 21.584], [6.369, 3.015, 21.877], [8.12, 0.348, 22.975], [2.867, 4.447, 23.403], [8.118, 6.862, 21.396], [6.414, 2.569, 19.738], [4.618, 1.611, 21.393], [8.12, 5.598, 22.975], [1.122, 1.61, 21.391], [9.87, 3.014, 21.876], [7.411, 3.264, 17.02], [6.371, 4.443, 23.406], [6.32, 7.869, 19.753], [4.619, 5.598, 22.978], [8.121, 1.61, 21.392], [7.382, 8.74, 12.496], [1.12, 5.598, 22.974], [9.87, 6.885, 23.35], [1.136, 7.551, 19.107], [4.62, 4.132, 21.589], [2.491, 5.864, 19.098], [9.87, 8.264, 21.881], [1.709, 7.808, 17.132], [4.622, 9.385, 21.585], [9.869, 1.634, 23.345], [1.134, 2.113, 17.981], [2.87, 8.265, 21.88], [4.412, 6.805, 19.27], [1.12, 0.349, 22.973], [1.516, 2.595, 13.872], [1.917, 1.068, 19.42], [10.332, 2.485, 15.943], [6.369, 9.692, 23.411], [1.12, 6.448, 14.595], [9.87, 4.445, 23.404], [3.604, 3.798, 15.256], [5.983, 8.517, 16.457], [8.868, 1.209, 18.408], [1.193, 4.223, 18.849], [6.37, 1.632, 23.344], [8.12, 4.132, 21.587], [6.367, 6.884, 23.352], [7.296, 8.923, 14.908], [1.291, 4.154, 12.289], [7.561, 7.253, 17.335], [1.632, 4.416, 16.892], [3.287, 6.002, 16.242], [4.295, 7.975, 17.633], [9.709, 9.145, 16.27], [4.284, 10.059, 13.51], [5.748, 0.388, 19.392], [6.676, 0.231, 12.519], [6.17, 3.895, 14.528], [0.674, 0.479, 13.218], [8.452, 3.066, 14.828], [5.591, 8.308, 13.12], [1.802, 0.547, 15.922], [2.625, 0.057, 11.918], [9.339, 9.391, 13.602], [10.022, 6.76, 16.152], [5.648, 6.063, 13.354], [3.469, 6.646, 13.848]]}, "notes_on_the_results": {"known_limit": "Where our DFT code holds a lanthanide's 4f shell in the core, it uses pslibrary's PAW files with an added f projector. That projector was set by agreement with VASP, so a repeat in VASP isn't wholly independent. "}, "run_times": ["melt and quench of 2 cells with the learned potential PET-MAD, 64 runs (164 atoms): 2,916 to 4,838 s each on 4 vCPUs (AMD EPYC, Intel Xeon).", "r²SCAN relaxation in our DFT code, 128 runs (164 atoms): 154 to 1,115 s each on 16 vCPUs (AMD EPYC, Intel Xeon).", "HSE06 single point in our DFT code, 4 runs (164 atoms): 474 to 1,267 s each on 16 vCPUs (AMD EPYC, Intel Xeon)."]}